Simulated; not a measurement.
{"formula": "Co3Ga", "space_group": "I4/mmm", "property": "Bader charges", "method": {"name": "r²SCAN, with Bader's analysis of the density", "program": "our DFT code", "known_error": "In our tests on over 100 crystals, our DFT code's and VASP's mean charges of an element differed by 0.01 e in the median, and by about 0.3 e at most, in perchlorates, where our DFT code's match a calculation with all the electrons."}, "notes": ["A Bader charge is not an oxidation state: in a salt it's usually smaller, and in an alloy it also counts how the atoms share the space.", "Our own script averages the atoms' charges, and gives any maximum of the density on a bond between two like atoms of a non-metal or metalloid to those atoms.", "Electrons between the atoms, as in an electride, count as an atom's unless the density has a maximum there.", "The remaining notes are on the crystal's structure and ground state.", "r²SCAN puts the magnetic metals Cr, Fe and Co too low in energy beside many of their compounds, so one that has been made can seem unstable, most of all where that element is among its competing phases.", "r²SCAN can give a metal moments that are too large, or that the real one lacks, and can choose the wrong order."], "values": {"mean_charges_e": {"Co": -0.06, "Ga": 0.19}, "mean_basin_volumes_Å3": {"Co": 11.5, "Ga": 11.9}}, "structure": {"cell": {"a": 3.628, "c": 7.035}, "sites": [["Co", "2a", 0, 0, 0], ["Co", "4d", 0, 0.5, 0.25], ["Ga", "2b", 0, 0, 0.5]], "relaxed_in": "r²SCAN", "starting_structure": "a calculated one from the Alexandria database"}, "ground_state": {"method": "r²SCAN", "program": "our DFT code", "energy_above_hull_meV_per_atom": 49, "magnetic_order": "ferromagnetic"}, "notes_on_the_results": {"notes": ["The remaining notes are on the crystal's structure and ground state.", "Another structure of this formula, one built by analogy with a form of Fe₃Ga, in space group Fm-3m, lies 38 meV per atom below the crystal."]}, "run_times": {"this_property": ["Our DFT code, r²SCAN single point with Bader charges (4 atoms, 4,500 k-points, spin-polarised): 92 s on 4 vCPUs (AMD EPYC)."]}}